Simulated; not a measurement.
{"formula": "SiC", "space_group": "P3m1", "property": "relaxed structure and formation energy", "method": {"name": "r²SCAN", "program": "our DFT code", "known_error": "On alloys and other crystals with few anions or none in our tests, it missed measured formation enthalpies by 0.05 eV per atom and volumes by 1.5% on average. Its competing phases and elements may have used one too. Put on one zero, their energies agreed within 0.13 meV per atom in nine of ten, but about one magnetic run in fifty ended in another state."}, "notes": ["A learned potential took the relaxation's first steps, and DFT finished it. No distortion of lower symmetry was looked for, except any that an order of spins or orbitals brings, so the crystal may be unstable against one.", "The hull is built from a list of measured and predicted phases of these elements, in the same method. Most of those were relaxed by a learned potential and then loosely by DFT, which in a few left the potential's cell as it was.", "A label such as Si1 counts that element's sites, in the structure's order.", "The formation energy is relative to diamond Si and graphite.", "The list of phases keeps few compounds that are far from stable, so others may well be bound, and the lowest mixture would then be lower.", "The gap in r²SCAN is typically 20 to 30% too narrow, by our tests."], "caution": "Some of these results are doubtful; see the notes after them.", "values": {"formation_energy_eV_per_atom": -0.299, "energy_above_hull_meV_per_atom": 0, "cohesive_energy_eV_per_atom": 6.44, "band_gap_eV": 2.36, "gap_is_direct": false, "least_direct_gap_eV": 3.54, "density_g_per_cm3": 3.22, "volume_Å3_per_atom": 10.33, "magnetic_order": "none", "dimensions_of_bonding": 3, "is_polar": true, "nearest_neighbours_Å": {"Si–C": 1.88}, "neighbours": {"Si1, Si2, Si3, Si4, Si5, Si6, Si7, Si8, Si9, Si10, Si11, Si12, Si13, Si14, Si15, Si16, Si17 and Si18": "4 C at 1.88 to 1.89 Å [SiC₄ tetrahedron]", "C1, C2, C3, C4, C5, C6, C7, C8, C9, C10, C11, C12, C13, C14, C15, C16, C17 and C18": "4 Si at 1.88 to 1.89 Å"}, "shortest_distances_of_other_pairs_Å": {"Si–Si": 3.08}, "lowest_mixture_of_other_formulas": [{"formula": "C", "share_of_atoms": 0.5}, {"formula": "Si", "share_of_atoms": 0.5}], "energy_above_that_mixture_meV_per_atom": -299}, "measured": ["Measured on SiC (6H, P63mc): band gap 3.02 eV (298 K).", "Measured on SiC (4H, P63mc): band gap 3.26 eV (indirect).", "Measured on SiC (phase not stated): band gap 2.86 eV (298 K, one of two polymorphs).", "Measured on SiC (phase not stated): cohesive energy 1230 kJ/mol.", "Measured on SiC (phase not stated): cohesive energy 6.34 eV per atom (bulk 3D crystal).", "Measured on SiC (4-layer polytype, P63mc): density 3.2 g/cm³ (ceramic, sintered, mixed 4H/6H, powder with 1.69 wt% O).", "Measured on SiC (2H wurtzite, P63mc): density 3.2 g/cm³ (single crystal, X-ray density, X-ray diffraction).", "Measured on SiC (phase not stated): density 3.17 g/cm³ (298 K, synthetic).", "Measured on SiC (β, F-43m): formation enthalpy -65.27 kJ/mol, or -0.3382 eV/atom (298.15 K).", "Measured on SiC (cubic, beta, F-43m): formation enthalpy -65.3 kJ/mol (298.15 K).", "Measured on SiC (β, cubic, F-43m): formation enthalpy -65.3 kJ/mol, or -0.338 eV/atom (298 K).", "Measured on SiC (cubic, F-43m): smallest direct gap 6.0 eV (300 K).", "Measured on SiC (3C, F-43m): smallest direct gap 5.8 eV (X5v-X1c critical point transition, assigned with band calculation, reflectivity).", "Measured on SiC (24-layer polytype, R3m): volume 10.37 Å³/atom (diffraction).", "Measured on SiC (R3m): volume 10.33 Å³/atom (diffraction)."], "structure": {"cell": {"a": 3.078, "c": 45.335}, "sites": [["Si", "1a", 0, 0, 0], ["Si", "1a", 0, 0, 0.1111], ["Si", "1a", 0, 0, 0.2223], ["Si", "1a", 0, 0, 0.3334], ["Si", "1a", 0, 0, 0.4445], ["Si", "1a", 0, 0, 0.5556], ["Si", "1a", 0, 0, 0.6668], ["Si", "1a", 0, 0, 0.7779], ["Si", "1b", "1/3", "2/3", 0.0556], ["Si", "1b", "1/3", "2/3", 0.2778], ["Si", "1b", "1/3", "2/3", 0.5001], ["Si", "1b", "1/3", "2/3", 0.7224], ["Si", "1b", "1/3", "2/3", 0.889], ["Si", "1c", "2/3", "1/3", 0.1667], ["Si", "1c", "2/3", "1/3", 0.389], ["Si", "1c", "2/3", "1/3", 0.6112], ["Si", "1c", "2/3", "1/3", 0.8334], ["Si", "1c", "2/3", "1/3", 0.9445], ["C", "1a", 0, 0, 0.0417], ["C", "1a", 0, 0, 0.1528], ["C", "1a", 0, 0, 0.2639], ["C", "1a", 0, 0, 0.375], ["C", "1a", 0, 0, 0.4862], ["C", "1a", 0, 0, 0.5973], ["C", "1a", 0, 0, 0.7084], ["C", "1a", 0, 0, 0.8196], ["C", "1b", "1/3", "2/3", 0.0974], ["C", "1b", "1/3", "2/3", 0.3196], ["C", "1b", "1/3", "2/3", 0.5419], ["C", "1b", "1/3", "2/3", 0.7641], ["C", "1b", "1/3", "2/3", 0.9308], ["C", "1c", "2/3", "1/3", 0.2085], ["C", "1c", "2/3", "1/3", 0.4308], ["C", "1c", "2/3", "1/3", 0.653], ["C", "1c", "2/3", "1/3", 0.8751], ["C", "1c", "2/3", "1/3", 0.9862]], "relaxed_in": "r²SCAN", "before_relaxation": {"source": "a calculated one from the Materials Project", "space_group": "P3m1", "cell": {"a": 3.076, "c": 45.31}, "sites": [["Si", "1a", 0, 0, 0], ["Si", "1a", 0, 0, 0.1111], ["Si", "1a", 0, 0, 0.2223], ["Si", "1a", 0, 0, 0.3334], ["Si", "1a", 0, 0, 0.4445], ["Si", "1a", 0, 0, 0.5556], ["Si", "1a", 0, 0, 0.6667], ["Si", "1a", 0, 0, 0.7779], ["Si", "1b", "1/3", "2/3", 0.0556], ["Si", "1b", "1/3", "2/3", 0.2778], ["Si", "1b", "1/3", "2/3", 0.5001], ["Si", "1b", "1/3", "2/3", 0.7223], ["Si", "1b", "1/3", "2/3", 0.8889], ["Si", "1c", "2/3", "1/3", 0.1667], ["Si", "1c", "2/3", "1/3", 0.389], ["Si", "1c", "2/3", "1/3", 0.6112], ["Si", "1c", "2/3", "1/3", 0.8334], ["Si", "1c", "2/3", "1/3", 0.9445], ["C", "1a", 0, 0, 0.0417], ["C", "1a", 0, 0, 0.1528], ["C", "1a", 0, 0, 0.2639], ["C", "1a", 0, 0, 0.375], ["C", "1a", 0, 0, 0.4861], ["C", "1a", 0, 0, 0.5972], ["C", "1a", 0, 0, 0.7084], ["C", "1a", 0, 0, 0.8195], ["C", "1b", "1/3", "2/3", 0.0974], ["C", "1b", "1/3", "2/3", 0.3196], ["C", "1b", "1/3", "2/3", 0.5418], ["C", "1b", "1/3", "2/3", 0.7641], ["C", "1b", "1/3", "2/3", 0.9307], ["C", "1c", "2/3", "1/3", 0.2085], ["C", "1c", "2/3", "1/3", 0.4307], ["C", "1c", "2/3", "1/3", 0.6529], ["C", "1c", "2/3", "1/3", 0.875], ["C", "1c", "2/3", "1/3", 0.9862]]}}, "notes_on_the_results": {"notes": ["Another structure of this formula, a measured one (COD 9010158) in space group P6_3mc, is level with the crystal, and has nearly the same volume.", "Another structure of this formula is level with the crystal within the error of its estimate. The estimate rests on a stored DFT result in VASP's r²SCAN, shifted by a fit to the scale of our DFT code's r²SCAN. Only the shift depends on a structure that a learned potential relaxed.", "No moments survive from a start with parallel spins.", "The band gap is indirect, from Γ to M. The least direct gap lies at M."]}, "run_times": {"relaxation_and_ground_state": ["The learned potential PET-MAD, first guess at the structure, which DFT may not use (36 atoms): 17 s on 4 vCPUs (AMD EPYC).", "Our DFT code, r²SCAN single point, 2 runs (36 atoms): 8 s (144 k-points) and 11 s (64 k-points, spin-polarised) on 16 vCPUs (AMD EPYC).", "Our DFT code, r²SCAN relaxation (36 atoms, 64 k-points, 5 steps): 8 s on 16 vCPUs (AMD EPYC).", "Our DFT code, r²SCAN single point with band energies, 3 runs (36 atoms, 64 k-points): from 12 s (bands at 33 k-points) to 14 s (bands at 30 k-points) on 16 vCPUs (AMD EPYC), summing to 40 s.", "Together these used 19 vCPU-minutes."]}}